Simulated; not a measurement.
{"formula": "Co2FeS4", "space_group": "P4_122", "property": "magnetic ground state among collinear orders", "method": {"name": "r²SCAN", "program": "dft", "known_error": "On metals of V to Ni other than oxides and halides in our tests, it told rightly whether a magnet has a net moment or is an antiferromagnet in 82 of 96, made strong magnets' net moments 14% too large on average, and gave moments to 13 of 22 that have no magnetic order. Its competing phases and elements may have used any of our builds. Put on one zero, their energies agreed within 0.13 meV per atom in nine of ten, but about one magnetic run in fifty ended in another state."}, "notes": ["The moments are spins alone, and a site's is that within a sphere whose radius is about 0.4 of its atom's shortest bond.", "A label such as Co1 counts that element's sites, in the structure's order.", "Moments that are too large can reverse the polarisation's sign, as they do in iron.", "In our tests r²SCAN made most magnetic metals' net moments too large, a few by over half. A weak moment can be several times too large, and even a large one may not be real.", "Without a U, r²SCAN can turn an insulating sulfide or selenide with moments into a metal, as r²SCAN did GaV₄S₈ in our tests, though most such metals had no gap in HSE06 either."], "caution": "Some of these results are doubtful; see the notes after them.", "values": {"magnetic_order": "ferrimagnetic", "kind_of_order_is_decided_in_this_method": true, "net_moment_μB_per_formula_unit": 2.02, "magnetisation_T": 0.21, "site_moments_μB": {"Co1": 0.08, "Co2": -1.93, "Fe": 3.58, "S2": 0.08}, "spin_polarisation_at_fermi_level_percent": -11, "list_of_orders": [{"order": "the ground state's order (spins opposed in none of the Fe–Fe pairs at 3.38 Å and all of the Co2–Fe pairs at 4.00 Å)", "energy_meV_per_magnetic_atom": 0}, {"order": "spins opposed in half of the Fe–Fe pairs at 3.38 Å and 3/4 of the Co2–Fe pairs at 4.00 Å", "energy_meV_per_magnetic_atom": 44}, {"order": "spins opposed in none of the Fe–Fe pairs at 3.38 Å and half of the Co2–Fe pairs at 4.00 Å", "energy_meV_per_magnetic_atom": 51}, {"order": "spins opposed in all of the Fe–Fe pairs at 3.38 Å and half of the Co2–Fe pairs at 4.00 Å", "energy_meV_per_magnetic_atom": 91}]}, "structure": {"cell": {"a": 6.846, "c": 9.571}, "sites": [["Co", "4a", 0, 0.2486, 0], ["Co", "4c", 0.2418, 0.2418, 0.375], ["Fe", "4b", 0.5, 0.2536, 0], ["S", "8d", 0.0199, 0.2383, 0.7627], ["S", "8d", 0.2384, 0.4861, 1.0011]], "relaxed_in": "r²SCAN", "starting_structure": "a calculated one from the Open Quantum Materials Database"}, "ground_state": {"method": "r²SCAN", "program": "dft", "energy_above_hull_meV_per_atom": 55}, "notes_on_the_results": {"notes": ["By their coarse meshes of k-points, the list's energies can be several meV off.", "The polarisation is averaged over about 0.1 eV, and is negative since it favours the minority spin.", "Another structure of this formula, one built by analogy in space group Fd-3m, lies 34 meV per atom below the crystal.", "Spins are parallel out to 3.38 Å, and opposed in all of the Co2–Fe pairs at 4.00 Å and in all at 4.06 Å.", "This is the lowest state found from 64 collinear starts. The list's distances and energies, per magnetic atom, are from rougher runs with fewer k-points, on the structure relaxed from parallel spins. Some spins of a parallel start turned over by themselves, so there is no relaxed parallel state to compare with. One of the rougher runs did end with its spins parallel, at +210 on the list's scale. The list leaves out further states, from +53 up. The atoms that count as magnetic here are half of the Co and all of the Fe."]}}